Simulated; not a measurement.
{"formula": "K6SnBr8", "space_group": "R-3", "property": "relaxed structure and formation energy", "method": {"name": "r²SCAN+rVV10", "program": "dft"}, "notes": ["A learned potential took the relaxation's first steps, and DFT finished it. No distortion of lower symmetry was looked for, except any that an order of spins or orbitals brings, so the crystal may be unstable against one.", "The values with spin–orbit coupling rest on a further run, with no atom moved. All the others leave it out.", "The hull is built from a list of measured and predicted phases of these elements, in the same method. Most of those were relaxed by a learned potential and then loosely by DFT, which in a few left the potential's cell as it was.", "A label such as Br1 counts that element's sites, in the structure's order.", "The formation energy is relative to bcc K, grey Sn and solid Br₂.", "The gap of a halide in r²SCAN+rVV10 is typically 25 to 35% too narrow, by our tests.", "With spin–orbit coupling a gap in r²SCAN+rVV10 is usually too narrow, so it needn't be nearer the real one than the gap without."], "values": {"formation_energy_eV_per_atom": -1.724, "energy_above_hull_meV_per_atom": 32, "cohesive_energy_eV_per_atom": 3.11, "band_gap_eV": 3.74, "gap_is_direct": false, "least_direct_gap_eV": 3.81, "density_g_per_cm3": 3.2, "volume_Å3_per_atom": 34.3, "magnetic_order": "none", "formation_energy_with_spin_orbit_eV_per_atom": -1.72, "band_gap_with_spin_orbit_eV": 3.61, "least_direct_gap_with_spin_orbit_eV": 3.69, "dimensions_of_bonding": 3, "is_polar": false, "nearest_neighbours_Å": {"Sn–Br": 2.98, "K–Br": 3.26}, "neighbours": {"K": "7 Br at 3.26 to 3.48 Å", "Sn": "6 Br at 2.98 Å [SnBr₆ octahedron]", "Br1": "6 K (3 at 3.27 and 3 at 3.38 Å)", "Br2": "1 Sn at 2.98 Å and 5 K at 3.26 to 3.48 Å"}, "shortest_distances_of_other_pairs_Å": {"K–K": 3.66}, "lowest_mixture_of_other_formulas": [{"formula": "KBr", "space_group": "Fm-3m", "share_of_atoms": 0.733, "formation_energy_eV_per_atom": -1.979, "structure_is_from": "the Materials Project"}, {"formula": "KSn2Br5", "space_group": "I4/mcm", "share_of_atoms": 0.267, "formation_energy_eV_per_atom": -1.143, "structure_is_from": "the Materials Project"}], "energy_above_that_mixture_meV_per_atom": 32}, "structure": {"cell": {"a": 9.607, "c": 19.312}, "sites": [["K", "18f", 0.0147, 0.4002, 0.9219], ["Sn", "3a", 0, 0, 0], ["Br", "6c", 0, 0, 0.3392], ["Br", "18f", 0.0093, 0.2586, 0.0883]], "relaxed_in": "r²SCAN+rVV10", "before_relaxation": {"source": "a calculated one from the Alexandria database", "space_group": "R-3", "cell": {"a": 9.833, "c": 19.805}, "sites": [["K", "18f", 0.0185, 0.4009, 0.9212], ["Sn", "3a", 0, 0, 0], ["Br", "6c", 0, 0, 0.3382], ["Br", "18f", 0.0123, 0.2572, 0.0875]]}}, "notes_on_the_results": {"notes": ["Another structure of this formula, one built by analogy in space group Fm-3m, lies 20 meV per atom below the crystal. That structure has a formation energy of −1.745 eV per atom and 37.4 Å³ per atom, and is listed with 15 atoms in its primitive cell. On its own mesh of k-points, that structure's gap is 3.6 eV in r²SCAN+rVV10.", "The relaxed crystal is itself among the listed phases, one from Alexandria.", "No moments survive from a start with parallel spins.", "The band gap is indirect, from the zone-boundary point k = (0, 0, 1.5) to the zone-boundary point k = (0.5, 0, 0.5). The least direct gap lies at the zone-boundary point k = (0.5, 0, 0.5). Here k is in the reciprocal axes of the conventional cell."], "on_the_method": {"known_error": "On compounds with a large volume per atom in our tests, it missed measured formation enthalpies by 0.06 eV per atom and volumes by 1.7% on average. Its competing phases and elements may have used any of our builds. Put on one zero, their energies agreed within 0.13 meV per atom in nine of ten, but about one magnetic run in fifty ended in another state."}}, "run_times": {"relaxation_and_ground_state": ["The learned potential PET-MAD, first guess at the structure, which DFT may not use (15 atoms): 12 s on 4 vCPUs (AMD EPYC).", "r²SCAN+rVV10 single point, 2 runs (15 atoms): 12 s (16 k-points) and 20 s (3×3×3 k-mesh, spin-polarised) on 4 vCPUs (Intel Xeon).", "r²SCAN+rVV10 single point (15 atoms, 80 k-points): 7 s on 16 vCPUs (Intel Xeon).", "r²SCAN+rVV10 relaxation (15 atoms, 3×3×3 k-mesh, 5 steps): 10 s on 16 vCPUs (Intel Xeon).", "r²SCAN+rVV10 single point with band energies, 2 runs (15 atoms, 3×3×3 k-mesh): 10 s (bands at 44 k-points) and 10 s (bands at 33 k-points) on 16 vCPUs (Intel Xeon).", "r²SCAN+rVV10+SOC single point with band energies, 2 runs (15 atoms, 16 k-points): 13 s (bands at 8 k-points) and 22 s (with a search for the band edges over many further k-points) on 16 vCPUs (Intel Xeon).", "Together these used 22 vCPU-minutes."]}}